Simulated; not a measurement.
{"what": "The least recoil energy that knocks Br off a surface, as in sputtering and in the ion step of plasma atomic layer etching", "surface": "bare Si(100), with buckled dimers (p(2×2)), then modified (added Br: 6 in the cell, or 5.1 per nm²)", "kick": "It's given to the Br atom, along the outward normal.", "series": "Other records change the material, its ending, the modifier, its coverage, the kicked atoms or the angle.", "method": "Born–Oppenheimer molecular dynamics in plane-wave PAW DFT, with r²SCAN in VASP, a cutoff of 400 eV and no dipole correction. It has a shifted 2×2 mesh, Gaussian smearing of 0.08 eV, whose free energy it follows, and the PAW files Br, H and Si.", "search": "The kicked atoms are given one common velocity, and the rest start still, at 0 K. Velocity Verlet moves them on VASP's forces, with no thermostat and a time step that keeps each move under about 0.1 Å. As bonds stretch, the electrons are solved again from spin-polarised starts, and a lower state is taken. A trial near the threshold then goes back to about where that state became the lower. The energy that it still gains is added to the outward motion of the kicked atoms and their ligands. A trial ends once the leading atom has turned back, or has come clear, with whatever it carries, by 2.5 Å more than the covalent radii's sum and at least 4 Å, or by 0.8 Å less once it's over the whole slab and pulled by under 0.2 eV/Å. One that does neither in 1.6 ps or 700 steps, or that nears the slab's next image, counts as not leaving. One that is clear counts as leaving if it has energy to spare. That is its kinetic energy along the normal, less the binding that remains and the numerical drift of the total energy, of which a hot molecule, or one with atoms that weren't kicked, is charged only its rise's share. The binding comes from the slab and the fragment calculated apart, each neutral and as it stands. Kicks are tried until one that takes it off and one that doesn't lie within 6%. That assumes that a stronger kick never does less, which can fail where the atom runs into others or can take them with it. Where that seemed likely, a weaker kick was tried too.", "limits": "This is one site and one direction, and counts only the first flight. What leaves is taken to be neutral, and the electrons stay in their lowest state that was found. Their total spin is free to change, which a real flight may be too quick for, and would then cost more. There are no vibrations, which would spread the threshold, and no spin–orbit coupling, which would lower it for a heavy open-shell atom. It isn't the ion energy at which sputtering begins, since an ion passes on only part of its energy, and that has to be turned outwards.", "check_against_measurements": "Three thresholds in r²SCAN were checked against electron-beam damage. A threshold's largest part is the energy to free an atom, which was checked by 24 elements' cohesive energies, without zero-point or spin–orbit terms. In r²SCAN those are a mean of 0.36 eV (6%) off, and the differences between elements 0.51 eV (25%), of which 94% have the right sign. The three thresholds meet the marks that were set beforehand, but those differences miss theirs, of 20%, so a comparison between elemental solids is rough. Its bonds to other elements weren't checked.", "slab": "Br₆H₁₆Si₅₆, over 118 Å². The slab was cut from the bulk crystal, with 7 atomic layers and an H-capped back. The lowest 2 layers and their H are held. Of the surface before its modification: The p(2×2) buckling stands in for the real face's closely related c(4×2). The modified layer is the lowest, in r²SCAN+rVV10 in our DFT code, of those that learned potentials proposed after 4,665 trial structures. A plasma leaves a layer that is less ordered, and often thicker. Its lattice is r²SCAN+rVV10's, from our DFT code. Its free atoms were relaxed in r²SCAN in VASP, to a largest force of 0.04 eV/Å.", "threshold_in_r²SCAN": {"eV": 4.78, "between_eV": [4.707, 4.966], "found": "where the spare energy vanishes, by interpolation", "the_Br_leaves_just_above_it_as": "Br", "ratio_to_the_frozen_removal_energy": 1.34}, "the_kicked_atoms": {"about": "In r²SCAN, before the kick. Bonds are judged by distance, up to 1.25 times the covalent radii's sum, but none is counted between a compound's cations, and only one for an H on a non-metal. Bader's charges scatter by about 0.1 e between like atoms, and divide a bond between the host's own atoms unreliably.", "kicked_mass_Da": 79.9, "depth_of_the_Br_under_the_highest_atom_Å": 0.0, "bonds_to_the_rest_Å": {"Br–Si": [2.23]}, "Bader_charges_e": {"the_kicked_Br": -0.65, "mean_of_the_atoms_that_hold_it": {"Si": 0.66}}, "the_slab's_gap_on_these_k_points_eV": 1.06}, "frozen_removal_energy": {"about": "The energy to take the kicked atoms far away with every atom frozen, theirs and the slab's, as single points on the r²SCAN structure. The slab and the free atoms are each neutral, and each the lowest that a few starting spins led to. The other methods start from r²SCAN's electronic states, and only rVV10 has long-range dispersion. Nothing relaxes, so it's more than a desorption energy.", "eV": {"r²SCAN": 3.56, "r²SCAN+rVV10": 3.7, "PBEsol": 3.76, "RPBE": 3.17, "HSE06": 3.5}, "the_methods": "agree that it costs energy", "spread_eV": 0.59, "spread_%_of_r²SCAN's": 16.6, "moments_in_r²SCAN_μB": {"free Br": 1, "the slab that is left": 1.0}}, "trials_in_r²SCAN": [{"kick_eV": 4.707, "outcome": "Br comes clear, but would fall back", "after_fs": 186, "steps_calculated": 57, "highest_rise_Å": 3.09, "kinetic_energy_along_the_normal_eV": 0.31, "binding_that_remains_eV": 0.37, "spare_eV": -0.09, "gained_by_changes_of_spin_state_eV": 0.01, "drift_of_the_total_energy_%_of_the_kick": 0.8}, {"kick_eV": 4.966, "outcome": "Br leaves", "after_fs": 160, "steps_calculated": 49, "highest_rise_Å": 3.12, "kinetic_energy_along_the_normal_eV": 0.6, "binding_that_remains_eV": 0.34, "spare_eV": 0.23, "gained_by_changes_of_spin_state_eV": 0.02, "drift_of_the_total_energy_%_of_the_kick": 0.8}, {"kick_eV": 5.285, "outcome": "Br leaves", "after_fs": 142, "steps_calculated": 43, "highest_rise_Å": 3.13, "kinetic_energy_along_the_normal_eV": 0.96, "binding_that_remains_eV": 0.32, "spare_eV": 0.61, "gained_by_changes_of_spin_state_eV": 0.04, "drift_of_the_total_energy_%_of_the_kick": 0.6}], "the_slowest_flight_that_left": {"about": "In r²SCAN, after the kick of 4.966 eV. The rise, the kinetic energy and the pull are along the normal, for the centre of mass of the kicked atoms with any ligands that hung on them, less any that have broken away. Their moment is that within the PAW spheres, which hold only part of it.", "columns": ["fs", "rise_Å", "kinetic_energy_eV", "the_cell's_potential_energy_eV", "pull_back_eV_per_Å", "moment_μB"], "rows": [[16.03, 0.54, 4.09, 0.8, 2.33, 0.0], [34.46, 1.07, 2.86, 1.82, 2.22, 0.0], [52.82, 1.51, 1.94, 2.69, 1.94, 0.0], [80.64, 2.03, 1.12, 3.5, 1.06, 0.3], [112.44, 2.5, 0.79, 3.75, 0.46, 0.44], [152.18, 3.02, 0.62, 3.88, 0.22, 0.45]], "hardest_pull_eV_per_Å": 2.36, "at_a_rise_of_Å": 0.71, "as_Br_comes_clear": {"angle_from_the_normal_deg": 16, "kinetic_energy_of_its_sideways_motion_eV": 0.05, "kinetic_energy_of_the_slab_eV": 0.44, "largest_move_of_an_atom_of_the_slab_Å": 0.65}}, "least_energy_of_a_particle_that_could_give_the_kick": {"about": "By the kinematics of one elastic head-on collision, from the r²SCAN threshold. They hold only for one direct hit from behind the atom, as by an electron that has crossed a thin foil, and aren't thresholds for a plasma's ions.", "an_ion_eV": {"He": 26.3, "Ne": 7.43, "Ar": 5.38, "Kr": 4.78, "Xe": 5.08}, "an_electron_keV": 152.0}, "tests_of_the_method": {"The frozen removal energy in r²SCAN on a Γ-centred 3×3 mesh": {"eV": 3.56, "difference_eV": 0.0, "difference_%": 0.0}}, "structure": {"about": "In Å, with atoms counted from 0.", "cell": [[10.872, 0.0, 0.0], [0.0, 10.872, 0.0], [0.0, 0.0, 25.0]], "symbols": ["Si", "Si", "Si", "Si", "Si", "Si", "Si", "Si", "Si", "Si", "Si", "Si", "Si", "Si", "Si", "Si", "H", "H", "H", "H", "H", "H", "H", "H", "H", "H", "H", "H", "H", "H", "H", "H", "Si", "Si", "Si", "Si", "Si", "Si", "Si", "Si", "Si", "Si", "Si", "Si", "Si", "Si", "Si", "Si", "Si", "Si", "Si", "Si", "Si", "Si", "Si", "Si", "Si", "Si", "Si", "Si", "Si", "Si", "Si", "Si", "Si", "Si", "Si", "Si", "Si", "Si", "Si", "Si", "Br", "Br", "Br", "Br", "Br", "Br"], "positions": [[5.436, 5.436, 2.928], [8.154, 8.154, 2.928], [5.436, 0.0, 2.928], [8.154, 2.718, 2.928], [0.0, 5.436, 2.928], [2.718, 8.154, 2.928], [0.0, 0.0, 2.928], [2.718, 2.718, 2.928], [9.513, 6.795, 4.287], [1.359, 9.513, 4.287], [9.513, 1.359, 4.287], [1.359, 4.077, 4.287], [4.077, 6.795, 4.287], [6.795, 9.513, 4.287], [4.077, 1.359, 4.287], [6.795, 4.077, 4.287], [4.622, 4.638, 2.007], [6.25, 6.233, 2.007], [7.356, 7.339, 2.007], [8.951, 8.968, 2.007], [4.644, 10.056, 2.0], [6.227, 0.815, 2.0], [7.338, 1.927, 2.0], [8.969, 3.509, 2.0], [0.791, 6.251, 2.0], [10.08, 4.62, 2.0], [3.533, 8.945, 2.0], [1.903, 7.362, 2.0], [0.814, 0.798, 2.007], [10.057, 10.074, 2.007], [1.92, 1.904, 2.007], [3.515, 3.532, 2.007], [8.178, 5.404, 5.642], [0.018, 8.135, 5.643], [8.127, 0.027, 5.646], [10.849, 2.742, 5.643], [2.7, 5.454, 5.648], [5.411, 8.176, 5.643], [2.75, 10.847, 5.642], [5.456, 2.697, 5.649], [1.356, 6.797, 7.073], [4.087, 9.517, 7.09], [1.373, 1.364, 6.905], [4.077, 4.076, 6.939], [6.79, 6.781, 6.905], [9.508, 9.517, 6.922], [6.789, 1.365, 7.09], [9.508, 4.067, 7.09], [0.002, 5.438, 8.471], [2.716, 8.152, 8.471], [-0.011, 0.033, 8.224], [2.711, 2.714, 8.254], [5.439, 5.442, 8.254], [8.121, 8.165, 8.224], [5.449, 10.868, 8.503], [8.157, 2.704, 8.503], [4.143, 6.74, 9.735], [6.925, 9.481, 9.752], [4.007, 1.425, 9.744], [6.729, 4.147, 9.744], [9.418, 6.843, 9.711], [1.311, 9.608, 9.711], [9.544, 1.229, 9.752], [1.414, 4.011, 9.735], [3.209, 4.944, 10.941], [5.937, 7.699, 10.927], [2.183, 0.532, 10.946], [4.924, 3.23, 10.949], [7.621, 5.971, 10.946], [10.104, 8.921, 10.505], [8.548, 10.477, 11.18], [0.455, 2.217, 10.927], [5.5, 2.654, 13.022], [2.613, 5.541, 13.005], [8.24, 5.55, 13.041], [10.76, 13.544, 13.032], [5.482, 8.266, 13.032], [13.476, 10.785, 13.041]], "held_atoms": [0, 1, 2, 3, 4, 5, 6, 7, 8, 9, 10, 11, 12, 13, 14, 15, 16, 17, 18, 19, 20, 21, 22, 23, 24, 25, 26, 27, 28, 29, 30, 31], "kicked_atoms": [74], "direction_of_the_kick": [0, 0, 1], "moves_of_over_0.2_Å_by_the_end_of_the_trial_at_4.966_eV": {"Si 44": [0.13, 0.04, 0.2], "Si 53": [0.12, 0.02, 0.29], "Si 57": [-0.19, -0.11, 0.13], "Si 60": [-0.05, -0.23, 0.31], "Si 65": [0.01, -0.1, 0.33], "Si 68": [0.02, -0.17, 0.49], "Si 69": [0.21, -0.28, 0.16], "Si 70": [0.2, -0.21, -0.58], "Br 74": [-0.35, 0.27, 3.12], "Br 76": [-0.12, 0.16, 0.24]}}, "run_times": ["r²SCAN relaxation in VASP (78 atoms): 181 s on 32 vCPUs (Intel Xeon).", "single point in VASP (r²SCAN), 7 runs (77 to 78 atoms): 94 to 748 s each on 32 vCPUs (AMD EPYC, Intel Xeon).", "single points of a free atom or molecule in VASP, in several spin states (r²SCAN) (1 atoms): 54 s on 16 vCPUs (AMD EPYC).", "a leg of a r²SCAN trajectory in VASP, 4 runs (78 atoms): 871 to 4,624 s each on 32 vCPUs (AMD EPYC, Intel Xeon).", "single points in VASP (r²SCAN, r²SCAN+rVV10, PBEsol, RPBE), 2 runs (77 to 78 atoms): 151 to 436 s each on 32 vCPUs (AMD EPYC, Intel Xeon).", "single points of a free atom or molecule in VASP, in several spin states (r²SCAN, r²SCAN+rVV10, PBEsol, RPBE) (1 atoms): 83 s on 16 vCPUs (AMD EPYC).", "r²SCAN single point in VASP, with Bader's charges by critic2 (78 atoms): 101 s on 32 vCPUs (AMD EPYC).", "single points in VASP (r²SCAN, HSE06), 2 runs (77 to 78 atoms): 655 to 1,185 s each on 32 vCPUs (AMD EPYC, Intel Xeon).", "single points of a free atom or molecule in VASP, in several spin states (r²SCAN, HSE06) (1 atoms): 62 s on 16 vCPUs (Intel Xeon)."]}